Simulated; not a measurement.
{"material": "amorphous Cu₅₇Y₄₃", "nominal_atomic_percent": {"Cu": 57.0, "Y": 43.0}, "how_its_cells_were_made": "The learned potential PET-MAD-S 1.6 cooled 6 melts of about 100 atoms (starting temperature 1500 to 1700 K) at 12 to 14 K/ps, with its pressure corrected to DFT's, to 45% of their starting temperature, and then to 300 K in a few ps. VASP, in r²SCAN at one k-point, without spin, then relaxed each glass's atoms and volume at 0 K. So fast a quench leaves more disorder than a real glass has, and the composition may really crystallise or unmix.", "cell": "Number 1 of 6. One cell's values scatter about the glass's.", "atoms_in_the_cell": {"Cu": 57, "Y": 43}, "structure": {"method": "A learned potential's quench, relaxed in r²SCAN by VASP.", "cubic_cell_side_angstrom": 12.647, "positions_angstrom": {"Cu": [[9.35, 0.25, 9.55], [8.37, 8.52, 1.12], [3.4, 8.7, 1.49], [10.61, 11.09, 8.22], [1.97, 9.43, 11.76], [11.52, 1.18, 11.96], [2.56, 5.48, 4.92], [8.65, 10.68, 2.23], [10.84, 1.08, 4.46], [2.68, 6.42, 2.3], [12.03, 11.9, 0.78], [7.71, 1.76, 0.59], [3.13, 0.09, 2.35], [8.35, 8.64, 3.58], [4.52, 5.39, 3.42], [8.14, 10.87, 9.46], [4.42, 9.48, 7.3], [1.4, 10.57, 1.34], [10.65, 5.15, 7.33], [9.76, 9.12, 9.43], [6.55, 8.71, 5.73], [6.78, 12.09, 0.87], [10.59, 4.89, 12.45], [3.3, 3.85, 10.31], [12.34, 3.75, 8.31], [1.12, 8.0, 0.77], [2.62, 3.37, 0.02], [5.69, 6.86, 10.83], [4.32, 8.63, 11.65], [3.15, 3.17, 5.79], [5.02, 10.16, 9.72], [4.28, 7.09, 7.4], [10.44, 12.28, 2.49], [1.93, 2.24, 8.94], [9.82, 9.11, 11.78], [10.96, 7.76, 4.0], [4.98, 5.38, 9.02], [3.15, 10.52, 3.25], [12.21, 3.19, 3.53], [8.72, 9.88, 7.13], [4.95, 10.68, 5.13], [9.71, 6.94, 8.66], [7.67, 1.82, 8.51], [0.33, 2.79, 1.09], [7.02, 2.27, 6.02], [12.13, 12.14, 6.24], [1.86, 7.54, 6.44], [10.66, 5.0, 9.78], [12.64, 6.26, 8.48], [0.48, 11.03, 8.19], [10.11, 2.78, 8.07], [3.8, 1.62, 10.99], [2.71, 0.93, 6.88], [4.31, 4.53, 1.21], [6.7, 6.71, 4.01], [8.14, 4.2, 0.57], [7.56, 10.81, 5.04]], "Y": [[0.53, 12.63, 3.32], [0.01, 5.57, 1.68], [2.95, 12.05, 9.35], [12.44, 5.71, 5.26], [4.07, 7.93, 4.65], [1.04, 8.57, 3.6], [4.64, 0.89, 4.72], [2.34, 4.99, 7.91], [5.49, 4.96, 5.99], [12.08, 0.91, 9.09], [5.92, 4.04, 11.4], [2.42, 3.25, 3.01], [2.25, 10.89, 6.06], [2.41, 8.54, 9.13], [9.33, 2.75, 10.9], [6.4, 0.38, 10.67], [11.98, 7.21, 11.08], [9.27, 6.13, 2.36], [6.78, 8.1, 8.56], [9.36, 12.0, 12.38], [4.87, 2.35, 8.2], [5.98, 10.07, 2.68], [9.52, 3.59, 5.16], [7.9, 4.63, 8.38], [10.28, 2.49, 1.72], [6.71, 3.78, 3.04], [0.41, 2.26, 6.09], [6.23, 11.58, 7.44], [12.24, 10.62, 10.83], [7.93, 0.49, 3.46], [9.24, 0.38, 6.7], [2.86, 6.24, 11.95], [5.79, 6.91, 1.22], [4.97, 1.67, 1.02], [10.35, 10.48, 4.69], [8.55, 6.48, 11.41], [11.2, 9.22, 1.46], [0.32, 3.76, 10.99], [6.94, 9.65, 11.75], [3.99, 11.14, 0.08], [11.89, 8.68, 7.24], [8.89, 7.08, 5.87], [1.55, 0.67, 12.44]]}}, "density": {"method": "The volume that VASP's r²SCAN gave after the learned potential's quench.", "known_error": "Against 31 measured amorphous metals it was 3% high on average, and its root-mean-square error in a change was 9%.", "g_per_cm3": 6.11}, "resistivity": {"method": "Calculated by the Kubo–Greenwood formula, in r²SCAN without spin, by our plane-wave PAW DFT code, at 500 eV on a shifted 3×3×3 mesh. The formula's delta function is broadened to a half-width of 0.1 eV at 1/e of its height. The conductivity is averaged over the axes. The structure is VASP's relaxed one, with no thermal motion, so the temperature enters only by the Fermi function. Spin–orbit coupling, localisation beyond the cell, and a real sample's impurities, voids and surfaces are left out.", "known_error": "It narrowly missed our bar on 93 measured amorphous metals with under 40% of Mn, Fe and Co. It was about 10% low on average, and the root-mean-square error of the logarithm was 26% (32% among films), against 53% for one constant. By a split made afterwards, the 71 that are based on transition metals give 21% against 28%, with 83% of clearly different pairs in the right order, where our bar is 85%. All ten that measure over 300 µΩ cm came out at 0.4 to 0.7 of that. Only one of the 93 held nitrogen, and none was a boride or phosphide of an early transition metal.", "at_300_k_microohm_cm": 160.0, "at_other_broadenings_microohm_cm": {"0.05 eV": 157.0, "0.2 eV": 159.0, "0.4 eV": 158.0}, "notes_on_the_results": {"cautions": ["Among the checked alloys that were calculated at 100 to 200 µΩ cm, one constant did as well as this method (22%), so a small difference from another such alloy may not be real."]}}, "density_of_states": {"method": "Our sums over the same levels, in r²SCAN without spin, by our plane-wave PAW DFT code, each broadened by exp(−x²/s²) with s = 0.15 eV, and counting both spins.", "known_error": "It wasn't checked against measurements. A measured Sommerfeld coefficient is larger than the bare one, by the electrons' coupling to vibrations and spins.", "at_the_fermi_level_per_ev_and_atom": 0.73}, "run_times": ["r²SCAN ground state and Kubo–Greenwood sums in our DFT code (100 atoms): 414 s on 16 vCPUs (AMD EPYC)."]}